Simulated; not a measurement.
{"formula": "SrCa5O6", "space_group": "C2/m", "property": "point defect", "of": {"defect": "interstitial O"}, "method": {"name": "HSE06 supercell at one k-point, with the atoms held where r²SCAN left them after a search in PBEsol, and corrected for its size", "program": "VASP 6.6.1, with our DFT code for the band gap and the permittivities, and pydefect 0.10.1 for the correction", "known_error": "This sort of defect wasn't checked systematically, but donors' levels deeper than 0.1 eV were 0.3 eV from measured ones on average, and anion vacancies' 0.5 eV."}, "notes": ["Charges from +2 to −2 were calculated, in a supercell of 60 atoms whose images lie 9.7 Å apart. There, at one mean-value k-point, away from Γ, VASP relaxed 15 defect structures with PBEsol, and then, with r²SCAN, the best at each charge that the defect held. A relaxation stops, often at its first step in the second functional, once it is predicted to gain under 4 meV more in the first or 8 meV in the second, and that gain is counted. One that runs out of steps may have up to 50 meV left. The size correction (after Kumagai and Oba) uses a static permittivity of 15.3 to 15.6 by axis.", "Only its likeliest places were calculated, so a lower one may have been missed. Only the nearest neighbours are listed, so longer bonds may be left out.", "The remaining notes are on the crystal's structure and ground state.", "The gap in r²SCAN is typically 20 to 30% too narrow, by our tests."], "caution": "Some of these results are doubtful; see the notes after them.", "structure": {"cell": {"a": 5.954, "b": 10.314, "c": 5.949, "beta": 109.48}, "sites": [["Sr", "2a", 0, 0, 0], ["Ca", "2d", 0, 0.5, 0.5], ["Ca", "4g", 0, 0.3334, 0], ["Ca", "4h", 0, 0.1683, 0.5], ["O", "4i", 0.2582, 0, 0.7435], ["O", "8j", 0.2433, 0.3281, 0.7462]], "relaxed_in": "r²SCAN", "starting_structure": "a calculated one from the Alexandria database"}, "values": {"host_band_gap_eV": 5.19, "stable_charges": [0, -2], "transition_levels": [{"charges": "0/-2", "above_valence_band_eV": 3.36, "below_conduction_band_eV": 1.83}]}, "ground_state": {"method": "r²SCAN", "program": "our DFT code", "energy_above_hull_meV_per_atom": 19, "magnetic_order": "none"}, "notes_on_the_results": {"notes": ["VASP then ran HSE06 on three of the defect's structures and on the perfect cell, with the atoms held. Those are the states that were stable in r²SCAN or might become so, and the hybrid hasn't tested any other charge. The valence-band top is the perfect cell's highest level, moved by r²SCAN's step from its k-point to the true top, and the gap of 5.2 eV is HSE06's by our DFT code.", "As the Fermi level rises through the gap, the defect's charge goes from 0 to −2. (0/−2) lies 3.36 eV above the valence-band top and 1.83 eV below the conduction-band bottom. It takes more than one electron at once (negative U), and there the charge −1 lies 0.28 eV higher. No positive state was found to be stable in the gap.", "Counting from the valence-band top, the study from r²SCAN's energies, in the same gap, has (0/−2) at 3.23 eV.", "At a charge of −2, it has 3 Ca at 2.08 to 2.11 Å, 1 Sr at 2.25 Å and 1 O at 2.48 Å. At a charge of 0, it has 1 O at 1.47 Å, and one O atom has moved 0.7 Å away from it.", "At a charge of 0, HSE06 leaves a force of 1.1 eV/Å, net of any in the perfect cell, on an atom, so that state might gain up to some tenths of an eV by relaxing.", "HSE06 often makes so wide a gap too narrow, by a few tenths of an eV or, in the widest, by over 2 eV, so levels may lie further from one edge or both than is given, and one just inside the true gap may be missed."]}, "run_times": {"this_property": ["Our DFT code, r²SCAN single point (12 atoms, 60 k-points): 9 s on 4 vCPUs (AMD EPYC).", "Our DFT code, HSE06 single point with band energies (12 atoms, 36 k-points, bands at 1 k-point): 34 s on 16 vCPUs (AMD EPYC).", "Our DFT code, r²SCAN single point with band energies (12 atoms, 5×5×5 k-mesh, bands at 4 k-points): 13 s on 4 vCPUs (AMD EPYC).", "Our DFT code, r²SCAN DFPT Γ-point phonons, permittivity and Born charges with their ground state (12 atoms, 60 k-points, further k-points of its own for the field's response): 26 s on 16 vCPUs (AMD EPYC).", "pydefect, finite-size charge corrections, 14 runs: 2 to 4 s each on 4 vCPUs (AMD EPYC), summing to 39 s.", "Its runs, timed or not, include those on the perfect crystal, and the semilocal search for the defect's structures."]}}